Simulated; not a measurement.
{"formula": "C15H14FNO2", "space_group": "C2", "property": "relaxed structure and formation energy", "method": {"name": "r²SCAN+rVV10", "program": "dft", "known_error": "On molecular and organic crystals with hydrogen in our tests, none with a Hubbard U, it put 14 formation energies 0.1 eV per atom below their measured enthalpies, and made volumes 5% too small, on average. Its competing phases and elements may have used any of our builds. Put on one zero, their energies agreed within 0.13 meV per atom in nine of ten, but about one magnetic run in fifty ended in another state."}, "notes": ["The hull is built from a list of measured and predicted phases of these elements, in the same method. Most of those were relaxed by a learned potential and then loosely by DFT, which in a few left the potential's cell as it was.", "The formation energy leaves out zero-point energy, which matters with so much hydrogen.", "The cohesive energy is relative to free atoms, and not to free molecules.", "An organic compound can lie far above the hull and still keep, since its bonds change only over high barriers.", "The groups are judged by their atoms' distances, and leave out bonds to metals.", "A label such as C1 counts that element's sites, in the structure's order.", "The formation energy is relative to graphite, H₂ molecules, O₂ molecules, N₂ molecules and F₂ molecules.", "Our list of phases has no other structure of this formula, so none was compared.", "In a crystal of molecules, the gap in r²SCAN+rVV10 was typically 35 to 45% narrower than by G₀W₀ in our tests."], "structure": {"cell": {"a": 19.687, "b": 5.386, "c": 12.637, "beta": 116.29}, "sites": [["C", "4c", 0.017, 0, 0.2757], ["C", "4c", 0.04, 0.049, 0.3959], ["C", "4c", 0.0342, 0.1669, 0.8138], ["C", "4c", 0.0454, 0.7906, 0.2415], ["C", "4c", 0.0902, 0.8917, 0.4807], ["C", "4c", 0.1009, 0.6426, 0.3292], ["C", "4c", 0.1119, 0.2903, 0.0093], ["C", "4c", 0.1212, 0.6901, 0.4474], ["C", "4c", 0.1793, 0.4669, 0.7464], ["C", "4c", 0.1771, 0.6852, 0.8023], ["C", "4c", 0.1858, 0.1688, 0.0907], ["C", "4c", 0.1863, 0.9437, 0.146], ["C", "4c", 0.193, 0.3282, 0.3755], ["C", "4c", 0.2461, 0.3415, 0.7716], ["C", "4c", 0.2545, 0.2845, 0.1152], ["H", "4c", 0.0163, 0.8622, 0.919], ["H", "4c", 0.0178, 0.2116, 0.4204], ["H", "4c", 0.0486, 0.3407, 0.7836], ["H", "4c", 0.084, 0.3593, 0.0621], ["H", "4c", 0.1064, 0.9249, 0.5733], ["H", "4c", 0.1226, 0.4515, 0.9657], ["H", "4c", 0.1233, 0.775, 0.7814], ["H", "4c", 0.1335, 0.849, 0.1263], ["H", "4c", 0.1611, 0.5695, 0.5146], ["H", "4c", 0.1751, 0.2163, 0.4309], ["H", "4c", 0.2137, 0.2075, 0.3274], ["H", "4c", 0.2378, 0.4563, 0.431], ["H", "4c", 0.2451, 0.1687, 0.7271], ["H", "4c", 0.2549, 0.4557, 0.0703], ["O", "4c", 0.0226, 0.7305, 0.1281], ["O", "4c", 0.1306, 0.4597, 0.2885], ["N", "4c", 0.0613, 0.1147, 0.9239], ["F", "4c", 0.1136, 0.3713, 0.6635]], "relaxed_in": "r²SCAN+rVV10", "before_relaxation": {"source": "a measured one from the Crystallography Open Database", "space_group": "C2", "cell": {"a": 20.558, "b": 5.528, "c": 13.132, "beta": 118.48}, "sites": [["C", "4c", 0.0146, 0, 0.2699], ["C", "4c", 0.0352, 0.0438, 0.3869], ["C", "4c", 0.0356, 0.1644, 0.8194], ["C", "4c", 0.045, 0.8028, 0.241], ["C", "4c", 0.0847, 0.8928, 0.471], ["C", "4c", 0.0982, 0.657, 0.3284], ["C", "4c", 0.1099, 0.2993, 0.0103], ["C", "4c", 0.1165, 0.7022, 0.4429], ["C", "4c", 0.1824, 0.4934, 0.7529], ["C", "4c", 0.1832, 0.6973, 0.8088], ["C", "4c", 0.1838, 0.1858, 0.0912], ["C", "4c", 0.1874, 0.9722, 0.1487], ["C", "4c", 0.1881, 0.3474, 0.3777], ["C", "4c", 0.2451, 0.3751, 0.7721], ["C", "4c", 0.2488, 0.2951, 0.1113], ["H", "4c", 0.0066, 0.8512, 0.909], ["H", "4c", 0.0154, 0.1747, 0.4072], ["H", "4c", 0.0504, 0.3051, 0.7973], ["H", "4c", 0.0874, 0.3627, 0.055], ["H", "4c", 0.0971, 0.9193, 0.548], ["H", "4c", 0.1175, 0.4331, 0.9693], ["H", "4c", 0.1392, 0.7724, 0.7945], ["H", "4c", 0.1439, 0.8928, 0.1339], ["H", "4c", 0.1504, 0.603, 0.5013], ["H", "4c", 0.1725, 0.2686, 0.4276], ["H", "4c", 0.2044, 0.2282, 0.3417], ["H", "4c", 0.2281, 0.456, 0.4225], ["H", "4c", 0.2427, 0.2323, 0.7331], ["H", "4c", 0.2476, 0.4354, 0.0713], ["O", "4c", 0.026, 0.7465, 0.13], ["O", "4c", 0.128, 0.4794, 0.2912], ["N", "4c", 0.06, 0.1223, 0.9264], ["F", "4c", 0.1162, 0.3985, 0.6738]]}}, "values": {"formation_energy_eV_per_atom": -0.183, "energy_above_hull_meV_per_atom": 245, "cohesive_energy_eV_per_atom": 5.02, "band_gap_eV": 2.73, "gap_is_direct": false, "least_direct_gap_eV": 2.92, "density_g_per_cm3": 1.43, "volume_Å3_per_atom": 9.1, "magnetic_order": "none", "covalent_groups_of_non_metals_per_formula_unit": {"C15H14FNO2": 1}, "dimensions_of_bonding": 0, "is_polar": true, "nearest_neighbours_Å": {"H–O": 1.02, "C–H": 1.08, "C–N": 1.28, "C–O": 1.34, "C–F": 1.35, "C–C": 1.38}, "neighbours": {"C1 and C11": "3 C at 1.39 to 1.51 Å", "C2, C5, C8, C10, C12, C14 and C15": "1 H at 1.08 Å and 2 C at 1.38 to 1.40 Å (C–C–C 118 to 121°)", "C3": "1 H at 1.09 Å, 1 N at 1.28 Å and 1 C at 1.45 Å (N–C–C 122°)", "C4 and C6": "1 O at 1.34 to 1.36 Å and 2 C at 1.39 to 1.41 Å", "C7": "2 H at 1.10 Å (107° apart), 1 N at 1.45 Å and 1 C at 1.51 Å (N–C–C 111°)", "C9": "1 F at 1.35 Å and 2 C at 1.38 Å", "C13": "3 H at 1.09 Å and 1 O at 1.42 Å", "H1": "1 O at 1.02 Å, facing 1 N at 1.61 Å (O–H···N 150°)", "H2, H3, H4, H5, H6, H7, H8, H9, H10, H11, H12, H13 and H14": "1 C at 1.08 to 1.10 Å", "O1": "1 H at 1.02 Å and 1 C at 1.34 Å", "O2": "2 C at 1.36 and 1.42 Å (116° apart)", "N": "2 C at 1.28 and 1.45 Å (119° apart)", "F": "1 C at 1.35 Å"}, "lowest_mixture_of_other_formulas": [{"formula": "C", "share_of_atoms": 0.409}, {"formula": "CH4", "space_group": "I-43m", "share_of_atoms": 0.227, "formation_energy_eV_per_atom": -0.258, "structure_is_from": "the Materials Project"}, {"formula": "H2O", "space_group": "R-3", "share_of_atoms": 0.182, "formation_energy_eV_per_atom": -1.067, "structure_is_from": "the Materials Project"}, {"formula": "NH4F", "space_group": "P-43m", "share_of_atoms": 0.182, "formation_energy_eV_per_atom": -0.962, "structure_is_from": "our own calculations"}], "energy_above_that_mixture_meV_per_atom": 245}, "measured": ["Measured at an unlisted temperature: a = 20.558 Å, b = 5.528 Å, c = 13.132 Å and β = 118.48° (Yu et al., Acta Crystallographica E, 2012; COD 2235873). The relaxed volume is 8.4% smaller. In the measured cell, the relaxed fractional coordinates put every atom but H within 0.16 Å of its measured place, and every H within 0.33 Å. A measured place of H is often rough, above all where it was found with X-rays, which hardly see H and put it too near the atom that it is bonded to. One C atom's 2 nearest C in the measured crystal lie at a mean of 1.35 Å, and in the relaxed one the same atoms lie at a mean of 1.38 Å. Either the calculation or the measurement may be at fault, since published coordinates are often much less sure than the cell."], "notes_on_the_results": {"notes": ["DFT reaches this structure both by itself and after a learned potential has taken the relaxation's first steps. No distortion of lower symmetry was looked for, except any that an order of spins or orbitals brings, so the crystal may be unstable against one.", "Its volume ends 8% smaller than in the measured structure from which it began. The calculation leaves out thermal and zero-point expansion.", "The strongest bonds, judged by their lengths, form separate C₁₅H₁₄O₂NF groups, and the shortest contact between those is H–O at 2.28 Å. Between atoms other than H it is O–O at 2.95 Å.", "The NH₄F in the mixture lies 11 meV per atom below a measured form, which is in space group P6_3mc (COD 2107259).", "No moments survive from a start with parallel spins.", "The band gap is indirect, from the zone-boundary point k = (0.5, 0.5, 0) to the zone-boundary point k = (1, 0, 0). The least direct gap lies at a point near k = (1, 0.4, 0). Here k is in the reciprocal axes of the conventional cell."]}, "run_times": {"relaxation_and_ground_state": ["The learned potential PET-MAD, first guess at the structure, which DFT may not use (66 atoms): 57 s on 4 vCPUs (AMD EPYC).", "r²SCAN+rVV10 single point, 2 runs (66 atoms, 24 k-points, spin-polarised): 19 to 24 s each on 16 vCPUs.", "r²SCAN+rVV10 relaxation, 5 runs (66 atoms): from 15 s (24 k-points, 2 steps) to 48 s (24 k-points, 14 steps) on 16 vCPUs (AMD EPYC), summing to 2.5 min.", "r²SCAN+rVV10 single point with band energies, 3 runs (66 atoms, 24 k-points): from 17 s (bands at 15 k-points) to 44 s (bands at 63 k-points) on 16 vCPUs (AMD EPYC), summing to 92 s.", "Together these used 80 vCPU-minutes."]}}